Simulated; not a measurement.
{"formula": "Mg3Pd7P4", "space_group": "C2/m", "property": "plasma frequency and Fermi velocity", "method": {"name": "r²SCAN", "program": "The DFT code and BoltzTraP2 26.3.1", "known_error": "In our tests on 28 metals, its plasma frequencies missed the measured ones by 13% in the median and were mostly too high, most of all in the magnets Fe and FeSn, at 1.7 and 2.6 times the measured."}, "notes": ["BoltzTraP2 interpolated the bands from 796 irreducible k-points. The sums over the Fermi surface are at 300 K, without spin–orbit coupling. The plasma frequency is Drude's, unscreened. All electrons are taken to have one mean free path λ, which isn't calculated. Correlations that make electrons heavier are left out."], "structure": {"cell": {"a": 14.995, "b": 3.968, "c": 8.892, "beta": 124.33}, "sites": [["Mg", "2a", 0, 0, 0], ["Mg", "4i", 0.3351, 0, 0.3396], ["Pd", "2c", 0, 0, 0.5], ["Pd", "4i", 0.1745, 0, 0.4098], ["Pd", "4i", 0.2986, 0, 0.961], ["Pd", "4i", 0.4894, 0, 0.7294], ["P", "4i", 0.1073, 0, 0.8224], ["P", "4i", 0.3315, 0, 0.7365]], "relaxed_in": "r²SCAN", "starting_structure": "a calculated one from the Alexandria database"}, "values": {"plasma_frequency_eV": 3.42, "rms_fermi_velocity_1e5_m_per_s": 4.03, "resistivity_times_mean_free_path_1e-16_ohm_m2": 18.7, "lowest_plasma_frequency_eV": 2.76, "highest_plasma_frequency_eV": 3.94, "resistivity_times_mean_free_path_along_best_axis_1e-16_ohm_m2": 13.9, "resistivity_times_mean_free_path_along_worst_axis_1e-16_ohm_m2": 27.3}, "ground_state": {"method": "r²SCAN", "program": "dft", "energy_above_hull_meV_per_atom": 64, "magnetic_order": "none"}, "notes_on_the_results": {"notes": ["The plasma frequency is 3.94 eV along b, 3.48 at 4° from a and 2.76 at 4° from the normal to the ab plane, with a root mean square of 3.42. On their own k-mesh, these sums have 0.43 states per eV and atom at the Fermi level.", "The resistivity times λ is 13.9 × 10⁻¹⁶ Ω m² along b, 19.0 along a and 27.3 normal to the ab plane, with a harmonic mean of 18.7."]}, "run_times": {"this_property": ["r²SCAN single point with band energies, 5 runs (14 atoms, 240 k-points): from 11 s (bands at 111 k-points) to 62 s (bands at 320 k-points) on 16 vCPUs, summing to 3.2 min.", "BoltzTraP2, band interpolation and Boltzmann transport, 3 runs (14 atoms, 8 bands): from 4 s (111 irreducible k-points) to 6 s (796 irreducible k-points) on 4 vCPUs (AMD EPYC), summing to 15 s.", "Together these used 53 vCPU-minutes."]}}